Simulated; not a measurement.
{"material": "amorphous Hf₇₄La₂₆ oxynitride with 41% N", "family": "amorphous high-κ oxides", "design": {"base": "Hf", "second": "La", "second_percent": 26, "third": null, "third_percent": 0, "fourth": null, "fourth_percent": 0, "nitrogen": 41}, "nominal_atomic_percent": {"Hf": 29.0, "La": 10.19, "N": 24.93, "O": 35.88}, "method": "One cell of this glass, which learned potentials quenched from the melt and DFT then relaxed. One cell's values scatter about the glass's. Springs kept the hot anions from pairing. So fast a quench leaves more disorder than a real glass has, and the composition may really crystallise or unmix. VASP then calculated the cells in r²SCAN+rVV10 at one k-point, without spin. A cell counts as relaxed if no force is over 0.15 eV/Å. A learned potential proposes how the ions follow a strain or a field, and directions in which it slides are pinned. That can leave one cell's modulus a fifth too high. The moduli are Voigt's averages, an upper bound. Neighbours are counted within 1.32 times the cation's usual distance to its three nearest anions, and their means are over the cations. The mean bond length averages each kind of bond's median. The formation energy is from the elements' crystals and molecules, whose runs had their own cutoff and k-meshes, with no correction. The electrons' responses are plain r²SCAN's. The spectrum is of independent electrons on a finer mesh, with the empty bands raised by HSE06's shift. Tauc's line is fitted where α is 30,000 to 200,000 per cm, and no gap is given where it ends well below the cells' lowest transitions. The index is at 633 nm, from ε∞ in a finite field, with that spectrum's dispersion.", "check_against_measurements": {"summary": "Against measurements on dense films and bulk glasses of oxides and oxynitrides, this method's mean error, and its root-mean-square error in a change, were: density 1% low and 5% (45 cases); Young's modulus 18% low and 21% (29 cases); index 1% high and 3% (34 cases); dielectric constant κ 3% low and 37% (76 cases); Tauc gap 13% low and 23% (31 cases, and 1 with no value). Over amorphous materials of all sorts, they were 1% high and 2% for 50 bond lengths, and 1% high and 13% for 53 coordination numbers. No formation energy or thermal conductivity was compared.", "properties": {"density": {"bar": "met", "least_change_taken_as_resolved": "12%"}, "Young's modulus": {"bar": "missed, with an error in a change of 21% (23% among films), against a bar of 11% and 64% for predicting no change", "least_change_taken_as_resolved": "26%"}, "refractive index": {"bar": "missed, with an error in a change of 4.1% among films, against a bar of 3.5% and 19% for predicting no change", "least_change_taken_as_resolved": "7%"}, "dielectric constant κ": {"bar": "missed, with an error in a change of 37% (45% among films), against a bar of 15% and 90% for predicting no change", "least_change_taken_as_resolved": "57%"}, "Tauc gap": {"bar": "missed, with an error in a change of 23%, against a bar of 9% and 39% for predicting no change", "least_change_taken_as_resolved": "26%"}, "mean bond length": {"bar": "missed, with an error in a change of 2.7% among films, against a bar of 2% and 22% for predicting no change", "least_change_taken_as_resolved": "4%"}, "mean coordination number": {"bar": "missed, with an error in a change of 13% (15% among films), against a bar of 10% and 69% for predicting no change", "least_change_taken_as_resolved": "17%"}}}, "atoms_in_the_cell": {"Hf": 28, "La": 10, "N": 24, "O": 35}, "density_g_per_cm3": 8.724, "youngs_modulus_gpa": 121.948, "mean_coordination": 5.816, "mean_bond_length_angstrom": 2.228, "formation_energy_ev_per_atom": -2.862, "bulk_modulus_gpa": 85.98, "shear_modulus_gpa": 48.254, "failures": [], "structure_from_the_learned_potential": {"cubic_cell_side_angstrom": 11.135, "positions_angstrom": {"Hf": [[0.145, 7.333, 2.596], [1.537, 2.524, 10.514], [7.316, 5.92, 0.974], [3.696, 0.153, 4.066], [2.162, 1.172, 7.326], [9.22, 8.622, 0.186], [0.309, 3.863, 7.68], [1.304, 1.586, 2.322], [5.443, 6.354, 6.799], [6.78, 1.716, 3.795], [0.209, 6.855, 5.807], [2.973, 8.987, 7.788], [4.755, 2.876, 6.581], [4.62, 0.635, 9.434], [0.472, 7.112, 8.859], [6.369, 4.331, 9.446], [7.253, 10.991, 6.028], [10.235, 5.017, 10.975], [3.385, 7.528, 3.148], [5.449, 5.287, 3.853], [5.056, 9.02, 5.293], [7.927, 3.833, 6.093], [8.605, 7.035, 8.804], [1.125, 9.544, 5.114], [2.871, 5.313, 8.714], [7.517, 1.613, 8.429], [6.346, 9.184, 8.849], [2.308, 5.356, 1.076]], "La": [[1.999, 9.699, 0.14], [4.693, 2.874, 1.115], [10.025, 4.108, 2.985], [8.749, 1.857, 0.61], [9.831, 10.321, 2.908], [10.446, 1.582, 5.239], [2.178, 4.479, 4.702], [6.155, 9.862, 1.382], [8.293, 7.284, 4.409], [10.364, 10.72, 8.542]], "N": [[10.133, 7.039, 10.303], [5.682, 0.049, 4.62], [6.632, 2.2, 6.186], [4.678, 7.089, 4.849], [1.557, 5.492, 6.946], [4.827, 4.81, 8.093], [1.662, 7.604, 4.169], [8.462, 9.076, 9.23], [6.293, 11.071, 7.966], [6.17, 2.304, 9.872], [0.819, 2.017, 8.665], [0.756, 5.003, 9.465], [0.3, 5.584, 1.488], [3.609, 5.398, 2.672], [4.856, 8.432, 7.325], [6.743, 6.388, 2.821], [6.945, 5.531, 5.653], [2.916, 10.782, 8.625], [10.444, 6.037, 4.209], [10.442, 8.814, 4.686], [10.064, 6.8, 7.426], [5.242, 9.981, 10.402], [8.682, 4.399, 1.152], [4.18, 9.432, 3.11]], "O": [[0.651, 11.127, 6.465], [8.917, 0.657, 6.988], [2.021, 3.27, 1.38], [2.312, 7.461, 1.322], [5.792, 4.903, 0.171], [10.305, 1.433, 2.486], [3.182, 9.939, 5.768], [6.603, 1.199, 1.858], [0.813, 2.889, 3.782], [3.086, 4.386, 10.53], [10.772, 3.036, 11.12], [2.681, 7.259, 9.066], [0.693, 9.08, 9.538], [8.136, 5.375, 9.947], [8.504, 10.396, 0.987], [3.498, 1.606, 5.602], [9.923, 3.595, 6.402], [1.354, 2.842, 6.293], [5.627, 3.296, 3.356], [3.444, 1.526, 10.8], [3.77, 2.182, 8.155], [1.206, 8.403, 6.927], [6.652, 7.003, 8.345], [7.836, 3.634, 8.125], [8.98, 1.09, 9.638], [7.332, 7.864, 0.293], [8.376, 0.391, 4.361], [1.061, 0.765, 0.459], [0.041, 9.085, 1.281], [9.256, 7.763, 2.169], [3.366, 1.306, 2.527], [7.095, 9.008, 5.679], [8.348, 3.021, 4.255], [4.302, 4.482, 5.519], [1.344, 11.063, 3.706]]}}, "structure_relaxed_by_dft": {"cubic_cell_side_angstrom": 11.15, "positions_angstrom": {"Hf": [[0.137, 7.344, 2.594], [1.555, 2.532, 10.537], [7.337, 5.939, 0.961], [3.671, 0.173, 4.094], [2.188, 1.177, 7.324], [9.268, 8.653, 0.144], [0.324, 3.862, 7.69], [1.284, 1.577, 2.321], [5.424, 6.334, 6.77], [6.779, 1.717, 3.82], [0.263, 6.82, 5.845], [2.989, 9.006, 7.763], [4.776, 2.92, 6.611], [4.627, 0.627, 9.459], [0.455, 7.143, 8.892], [6.373, 4.356, 9.47], [7.267, 11.002, 6.044], [10.251, 5.009, 11.001], [3.383, 7.548, 3.156], [5.47, 5.299, 3.831], [5.06, 9.048, 5.286], [7.951, 3.845, 6.108], [8.602, 7.011, 8.785], [1.095, 9.555, 5.133], [2.873, 5.337, 8.744], [7.522, 1.622, 8.444], [6.341, 9.169, 8.867], [2.32, 5.361, 1.063]], "La": [[2.046, 9.719, 0.102], [4.708, 2.862, 1.123], [10.037, 4.133, 3.016], [8.743, 1.854, 0.603], [9.842, 10.341, 2.882], [10.457, 1.563, 5.254], [2.238, 4.386, 4.687], [6.171, 9.861, 1.378], [8.32, 7.316, 4.409], [10.408, 10.777, 8.551]], "N": [[10.119, 7.016, 10.304], [5.673, 0.065, 4.644], [6.642, 2.2, 6.216], [4.687, 7.109, 4.824], [1.604, 5.475, 6.944], [4.809, 4.78, 8.099], [1.643, 7.649, 4.165], [8.474, 9.048, 9.208], [6.309, 11.07, 8.004], [6.181, 2.316, 9.894], [0.858, 2.04, 8.672], [0.794, 5.018, 9.501], [0.308, 5.594, 1.5], [3.607, 5.383, 2.683], [4.87, 8.425, 7.311], [6.783, 6.394, 2.815], [6.959, 5.537, 5.643], [2.895, 10.775, 8.664], [10.459, 6.08, 4.223], [10.416, 8.907, 4.704], [10.11, 6.759, 7.444], [5.231, 9.97, 10.423], [8.713, 4.4, 1.166], [4.178, 9.458, 3.138]], "O": [[0.658, 0.003, 6.496], [8.923, 0.664, 6.995], [1.994, 3.275, 1.382], [2.374, 7.463, 1.298], [5.801, 4.908, 0.192], [10.309, 1.448, 2.465], [3.174, 9.985, 5.793], [6.595, 1.199, 1.876], [0.797, 2.877, 3.789], [3.114, 4.371, 10.547], [10.784, 3.027, 11.099], [2.663, 7.3, 9.066], [0.576, 9.111, 9.621], [8.125, 5.394, 9.999], [8.542, 10.432, 0.931], [3.503, 1.699, 5.573], [9.948, 3.598, 6.424], [1.335, 2.819, 6.299], [5.622, 3.301, 3.378], [3.46, 1.51, 10.831], [3.823, 2.115, 8.15], [1.188, 8.414, 6.957], [6.632, 6.953, 8.348], [7.836, 3.652, 8.146], [8.998, 1.101, 9.648], [7.365, 7.9, 0.291], [8.37, 0.393, 4.363], [1.077, 0.756, 0.45], [0.059, 9.082, 1.281], [9.268, 7.812, 2.166], [3.343, 1.322, 2.55], [7.09, 9.027, 5.667], [8.359, 3.026, 4.273], [4.344, 4.554, 5.548], [1.3, 11.089, 3.727]]}}, "run_times": ["melt and quench on the learned potential PET-MAD-S 1.6 (with VASP's single points, to correct its pressure), 6 runs (97 to 102 atoms): 8,433 to 13,407 s each on 4 vCPUs (AMD EPYC).", "r²SCAN+rVV10 relaxation in VASP, 6 runs (97 to 102 atoms): 774 to 1,527 s each on 16 vCPUs (AMD EPYC, Intel Xeon).", "r²SCAN response to a field in VASP, 4 runs (97 to 102 atoms): 2,875 to 5,791 s each on 16 vCPUs (AMD EPYC, Intel Xeon).", "r²SCAN+rVV10 force constants in VASP, 4 runs (97 to 102 atoms): 816 to 2,062 s each on 16 vCPUs (AMD EPYC, Intel Xeon).", "r²SCAN+rVV10 elastic constants in VASP, 6 runs (97 to 102 atoms): 1,285 to 3,997 s each on 16 vCPUs (AMD EPYC, Intel Xeon).", "HSE06 levels in VASP, 4 runs (97 to 102 atoms): 435 to 543 s each on 16 vCPUs (AMD EPYC).", "r²SCAN optical spectrum in VASP, 4 runs (97 to 102 atoms): 816 to 1,554 s each on 16 vCPUs (AMD EPYC, Intel Xeon).", "a step, with no result: 4,953 s on 16 vCPUs (AMD EPYC)."]}